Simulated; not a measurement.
{"formula": "ZnCo3F8", "space_group": "C222", "property": "band gap and magnetic moments under pressure", "method": {"name": "r²SCAN+U (U = 2.3 eV on Co), from cells of slightly less and more volume with the shape and atoms relaxed, at 0 K", "program": "dft", "known_error": "In our tests of r²SCAN on nine mostly stiff crystals without moments, the gap's dE/d ln V was on average 1.0 eV from the measured one and its dE/dP 7 meV per GPa, though a soft crystal's error per GPa can be many times that, and those tests say nothing of a magnet's slopes."}, "notes": ["The remaining notes are on the crystal's structure and ground state.", "In our tests on five chlorides and bromides, the gap in r²SCAN with a U was up to 1.5 eV too narrow. We have tested no fluoride, whose gap may be several eV too narrow.", "r²SCAN+U can choose the wrong magnetic order, or give one to a crystal that really has none."], "caution": "Some of these results are doubtful; see the notes after them.", "values": {"gap_slope_with_pressure_meV_per_GPa": 20.4, "gap_slope_with_log_volume_eV": -1.16, "least_direct_gap_slope_with_log_volume_eV": -0.85, "log_moment_slope_with_log_volume": 0.03, "hydrostatic_bulk_modulus_GPa": 56.9}, "structure": {"cell": {"a": 5.436, "b": 9.515, "c": 6.083}, "sites": [["Zn", "2a", 0, 0, 0], ["Co", "2d", 0, 0, 0.5], ["Co", "4k", 0.25, 0.25, 0.2487], ["F", "4g", 0, 0.215, 0], ["F", "4h", 0, 0.2145, 0.5], ["F", "8l", 0.2403, 0.0339, 0.2474]], "relaxed_in": "r²SCAN+U (U = 2.3 eV on Co)", "starting_structure": "a calculated one from the Alexandria database"}, "ground_state": {"method": "r²SCAN+U", "program": "dft", "energy_above_hull_meV_per_atom": 86, "band_gap_eV": 3.87, "magnetic_order": "ferrimagnetic", "kind_of_order_is_decided_in_this_method": false}, "notes_on_the_results": {"notes": ["With 2% less and more volume (steps of 0.02 in ln V), and the shape and atoms relaxed, in the same magnetic order, the pressure changes by +1.18 and −1.09 GPa, which is a bulk modulus of 56.9 GPa. Each 1% of volume changes a by 0.45%, b by 0.42% and c by 0.13%.", "The r²SCAN+U gap changes by +23 meV when squeezed and by −24 meV when stretched, so dE/d ln V is −1.16 eV and dE/dP is 20.4 meV per GPa.", "The least direct gap changes by +16 meV when squeezed and by −18 meV when stretched, so its dE/d ln V is −0.85 eV and its dE/dP is 14.9 meV per GPa.", "The integral of the spin density's size, which is 0.74 μB per atom, changes by −0.06% when squeezed and by +0.05% when stretched, so d ln m/d ln V is 0.03. The net moment doesn't change.", "A slope of under 1 eV in the volume is within the method's error, so even its sign is unsure.", "The remaining notes are on the crystal's structure and ground state.", "The magnetic order is undecided, since the lowest states are too close to rank with confidence."]}, "run_times": {"this_property": ["r²SCAN+U relaxation in a fixed cell, 7 runs (12 atoms, 240 k-points, spin-polarised): from 51 s (2 steps) to 3.3 min (4 steps) on 16 vCPUs, summing to 11 min.", "r²SCAN+U single point with band energies, 3 runs (12 atoms, 240 k-points, bands at 71 k-points, spin-polarised): 25 to 69 s each on 16 vCPUs, summing to 2.0 min.", "Together these used 3.4 vCPU-hours."]}}